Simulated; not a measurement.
{"formula": "CoPt", "space_group": "I4_1/amd", "property": "electric field gradients and quadrupole couplings", "method": {"name": "r²SCAN", "program": "dft", "known_error": "These runs use the DFT code's usual PAW data, as the ground state did."}, "notes": ["The gradients are for atoms at rest. Vzz is the tensor's principal value of largest size. A coupling is the size of eQVzz/h, for the isotope's tabulated quadrupole moment Q (Stone, IAEA, INDC(NDS)-0833, 2021).", "Spin–orbit coupling is left out, which can move the gradients at and beside Pt. In our tests it moved some heavy elements' by next to nothing, and Bi's in Bi₂Se₃ by over half.", "We haven't compared a gradient at Pt with measurement, so the known error doesn't cover it.", "The gradients are those of the magnetic state, whose order, uneven filling of the orbitals or slight distortion can give a site a gradient or an asymmetry that the structure's symmetry forbids. Where it makes a site's atoms differ, the largest is given. An NQR line leaves out the hyperfine field of that order, which would split it.", "The remaining notes are on the crystal's structure and ground state.", "r²SCAN puts the magnetic metals Cr, Fe and Co too low in energy beside many of their compounds, so one that has been made can seem unstable, most of all where that element is among its competing phases.", "r²SCAN can give a metal moments that are too large, or that the real one lacks, and can choose the wrong order."], "caution": "Some of these results are doubtful; see the notes after them.", "values": {"sites": {"Co": {"Vzz_1e21_V_per_m2": 4.63, "asymmetry": 0.0, "isotope": "59Co", "quadrupole_coupling_size_MHz": 47.0, "highest_NQR_line_MHz": 10.1}, "Pt": {"Vzz_1e21_V_per_m2": -2.86, "asymmetry": 0.0, "Vzz_axis": "along c"}}}, "structure": {"origin_choice": 2, "cell": {"a": 3.788, "c": 7.453}, "sites": [["Co", "4a", 0, 0.75, 0.125], ["Pt", "4b", 0, 0.25, 0.375]], "relaxed_in": "r²SCAN", "starting_structure": "a calculated one from the Alexandria database"}, "ground_state": {"method": "r²SCAN", "program": "dft", "energy_above_hull_meV_per_atom": 43, "magnetic_order": "ferromagnetic"}, "notes_on_the_results": {"notes": ["By Löwdin's projections in the DFT code, Pt's d orbitals hold 9.03 electrons, and dxy + dx²−y² − (dxz + dyz)/2 − dz² is +0.02, with z along the axis of Vzz. These counts move charge from anions to cations, so they compare only between sites with like neighbours, and to about 0.03 electron. A positive imbalance makes Vzz more positive, but uneven p orbitals, which aren't counted, often outweigh it.", "The gradient at Pt is what is left of large parts that cancel.", "At Co, a coarser mesh of k-points may change the gradient by up to a quarter, or by 0.04 × 10²¹ V/m² where it is small.", "The remaining notes are on the crystal's structure and ground state.", "Another structure of this formula, a measured one (COD 1525472) in space group P4/mmm, lies 40 meV per atom below the crystal."]}, "run_times": {"this_property": ["r²SCAN single point with electric field gradients (4 atoms, 21,296 k-points, spin-polarised): 98 s on 16 vCPUs (Intel Xeon).", "r²SCAN single point with electric field gradients on a coarser k-mesh as a check (4 atoms, 7,776 k-points, spin-polarised): 1.9 min on 4 vCPUs (Intel Xeon).", "r²SCAN single point (4 atoms, 3,888 k-points, spin-polarised): 86 s on 4 vCPUs (AMD EPYC).", "Together these used 39 vCPU-minutes."]}}